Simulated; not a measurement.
{"material": "amorphous SiO₂/largely crystalline HfO₂ with an oxide layer of 75% V and 25% W", "family": "dipole layers between amorphous silica and largely crystalline hafnia", "design": {"dopant": "W", "codopant": "V", "share": 75}, "added_cations_1e14_per_cm2": {"V": 5.44, "W": 1.81}, "method": "Learned potentials made this structure. NEP89 quenched the two films, and PET-MAD relaxed them, and then, with every mass set to 25 u, melted the middle of the stack at 5000 K, held it at 3200 K for 4.5 ps, cooled it to 1400 K in 9 ps and then to 100 K, and relaxed it. r²SCAN at 500 eV (PAW, Γ point, dipole correction) then relaxed it for up to 12 steps, towards 0.12 eV/Å. Atoms tagged 0 stayed where the potentials put them, and those tagged 2 moved as one body. The undoped stacks' and crystalline oxides' values were calculated beforehand in the DFT code, with the same PAW files. A threshold shift is the vacuum step of a blank, which is the same stack with a layer of HfO₂, less this stack's.", "check_against_measurements": "This method missed its check: for six elements, differences between mean shifts were 0.32 V off, where 0.25 was allowed and predicting no change gives 0.44. That supports a large change's direction, and not its size. The other quantities are unchecked. No measured shift was compared for V. No measured shift was compared for W.", "limits": "There is no silicon channel, gate metal or fixed charge, and the layer was put at the interface by hand. The potentials have no explicit long-range electrostatics. PET-MAD's energies favour large dipoles more than r²SCAN's do, so it probably exaggerates differences between layers. The slab's free faces can set its gap. The melt's height is fixed by an assumed volume for each oxide, which the added thickness mostly repeats.", "note": "This is one small glass. Its step scatters from glass to glass by 0.6 to 1.2 V, depending on the layer, so only the mean of many is a prediction. A state's shares are as the DFT code divides it among the atoms, and another division would give other shares.", "zero_of_the_shifts": "The blank only adds HfO₂ to HfO₂, which should shift nothing, yet its vacuum step lies 0.26 ± 0.05 V from that of the stack with no layer, for an unknown cause. So the zero of these shifts is unsure by about that much, and those from the blank were mostly more negative than the measured ones. This layer's mean shift is negative from the blank and positive from the stack with no layer, so the calculation doesn't show which way it moves a threshold.", "threshold_shift_of_all_cells_V": {"mean": -0.19, "standard_error": 0.072, "cells": 119, "mean_from_the_stack_with_no_layer": 0.081}, "r2SCAN": {"vacuum_step_hafnia_less_silica_eV": -1.074, "slab_gap_eV": 2.031, "highest_filled_state_shares": {"Si": 0.0, "O": 0.95, "Hf": 0.05, "W": 0.0, "V": 0.0}, "lowest_empty_state_shares": {"Si": 0.0, "O": 0.22, "Hf": 0.03, "W": 0.0, "V": 0.75}, "threshold_shift_V": -0.434, "largest_force_left_eV_per_angstrom": 1.45, "dopants": {"V": {"effective_coordination_number": 4.07, "oxygen_bond_angstrom": 1.728, "share_of_its_oxygens_on_Si": 0.17, "share_of_its_oxygens_on_Hf": 0.58}, "W": {"effective_coordination_number": 4.2, "oxygen_bond_angstrom": 1.815, "share_of_its_oxygens_on_Si": 0.11, "share_of_its_oxygens_on_Hf": 0.33}}, "Si_O_Si_bridges": 45, "oxygens_on_one_Si": 6, "O_O_bonds": 0}, "structure_from_the_learned_potentials": {"cell_angstrom": [10.5, 10.5, 30.0], "elements": "Si O O O O O O Si O Si O O Si O Si Si O O O O O O O Si O Si Si Si O Si O O Si O Si O O O Si Si O O O O O O Si Si O O O O O O Si Si O O O O O Si Si O O O O Si O Si O Si O Hf Hf O Hf Hf Hf O O Hf Hf O O Hf Hf O Hf O O O O O O O Hf O Hf Hf O O O Hf O O O O O O Hf O O Hf O O O Hf O O O Hf O O O Hf O Hf O O O O O O O Hf Hf O Hf Hf O O O O O O O O O O W O V V V O V V O W O O V O O O O O O O O O O", "tags": "00010101010100010110011010101001110000010110100111100011001011001011111012222121222122121121212221111221221122111111122222211221112121211221211111111111111111111111111111111", "positions_angstrom": [[4.192, 7.309, 6.149], [10.113, 2.678, 6.825], [5.676, 0.878, 5.027], [5.324, 4.556, 11.484], [7.445, 2.252, 6.533], [4.166, 0.896, 14.526], [2.158, 2.069, 6.304], [5.505, 7.993, 11.756], [2.629, 6.923, 5.922], [0.215, 1.421, 11.549], [1.363, 6.406, 8.25], [3.808, 3.152, 9.959], [7.486, 5.762, 8.484], [6.693, 7.176, 8.37], [5.198, 10.013, 5.846], [8.488, 0.321, 9.677], [8.448, 8.192, 6.283], [7.47, 5.182, 9.937], [6.617, 6.8, 11.855], [10.499, 6.681, 5.882], [5.989, 3.708, 5.159], [5.711, 2.954, 15.151], [0.86, 7.186, 10.737], [3.377, 1.341, 7.099], [9.916, 8.382, 12.503], [1.363, 6.176, 6.622], [9.768, 9.78, 13.299], [5.959, 2.256, 5.91], [6.017, 9.335, 12.464], [1.162, 3.162, 6.985], [6.44, 9.789, 6.868], [8.088, 4.502, 12.113], [1.16, 5.868, 9.816], [9.84, 0.434, 10.576], [8.837, 1.728, 7.13], [5.156, 6.067, 5.79], [8.263, 9.516, 8.686], [6.666, 4.734, 7.53], [5.213, 7.354, 8.987], [9.692, 4.452, 11.674], [4.788, 8.552, 5.243], [6.229, 1.396, 13.008], [4.741, 5.848, 9.432], [4.737, 2.256, 7.01], [7.218, 0.428, 10.688], [1.644, 3.34, 8.541], [6.424, 5.077, 5.936], [6.939, 0.147, 12.259], [8.328, 10.408, 13.013], [3.179, 5.196, 13.224], [10.063, 2.875, 11.927], [8.926, 6.031, 7.8], [8.643, 1.626, 8.738], [3.774, 10.405, 6.516], [5.724, 1.407, 14.546], [6.815, 5.238, 11.416], [4.245, 7.67, 7.747], [7.83, 5.786, 5.435], [5.214, 8.387, 10.199], [1.404, 4.589, 6.299], [10.307, 5.64, 12.627], [0.403, 7.12, 12.295], [8.938, 6.659, 6.29], [8.978, 0.225, 6.518], [0.348, 0.456, 12.886], [2.813, 1.052, 8.597], [10.374, 4.862, 10.201], [2.461, 2.33, 9.551], [1.629, 1.78, 10.826], [4.079, 4.708, 10.38], [4.069, 7.5, 12.301], [8.029, 9.513, 7.075], [0.749, 0.797, 18.756], [9.558, 1.56, 24.546], [4.311, 9.393, 23.445], [0.812, 7.954, 24.97], [6.06, 1.558, 24.547], [1.007, 3.112, 19.626], [9.558, 6.809, 24.545], [1.833, 0.657, 16.131], [2.56, 8.277, 23.153], [7.808, 9.396, 23.448], [2.56, 6.806, 24.542], [2.891, 2.02, 19.397], [0.806, 5.514, 24.912], [0.81, 4.143, 23.444], [9.567, 5.811, 20.864], [7.804, 5.516, 24.918], [2.566, 0.516, 20.859], [1.069, 9.618, 21.3], [7.811, 2.708, 24.972], [9.498, 2.611, 19.652], [6.06, 3.029, 23.157], [4.344, 9.707, 21.266], [7.811, 7.957, 24.973], [4.309, 7.954, 24.971], [7.808, 4.146, 23.446], [0.195, 8.918, 17.424], [7.746, 8.467, 19.668], [7.497, 2.945, 19.479], [7.628, 9.698, 21.322], [2.56, 3.026, 23.151], [4.308, 2.705, 24.971], [6.518, 0.433, 17.598], [7.805, 0.267, 24.921], [9.548, 0.307, 22.961], [7.846, 4.478, 20.999], [4.464, 0.27, 17.157], [0.812, 2.705, 24.97], [2.555, 0.302, 22.96], [2.514, 5.839, 20.81], [4.283, 6.899, 21.076], [5.95, 9.637, 19.224], [6.067, 0.522, 20.86], [0.836, 2.984, 17.413], [0.684, 7.012, 20.897], [9.526, 0.8, 16.668], [0.81, 9.393, 23.444], [9.558, 8.281, 23.157], [6.055, 0.306, 22.961], [0.806, 0.264, 24.914], [4.31, 4.144, 23.444], [2.556, 5.552, 22.959], [7.599, 1.858, 21.276], [7.908, 7.006, 21.131], [6.06, 6.806, 24.546], [6.054, 5.555, 22.959], [6.081, 5.756, 20.814], [0.846, 1.683, 21.113], [2.527, 7.176, 19.24], [4.31, 0.263, 24.916], [5.127, 7.157, 14.562], [6.061, 8.279, 23.157], [4.323, 1.868, 21.339], [9.547, 5.556, 22.96], [4.284, 8.296, 19.583], [9.394, 0.786, 20.749], [9.559, 3.03, 23.157], [2.56, 1.557, 24.544], [0.938, 8.586, 19.554], [4.309, 5.512, 24.915], [10.437, 4.916, 19.032], [2.789, 4.337, 19.494], [0.804, 4.434, 21.302], [7.837, 0.801, 19.122], [1.63, 7.374, 13.343], [3.387, 8.892, 15.466], [5.717, 4.19, 19.46], [7.902, 9.196, 17.354], [4.298, 4.393, 21.371], [6.759, 4.002, 16.293], [7.894, 4.713, 17.833], [3.45, 10.488, 15.848], [0.652, 1.356, 17.21], [4.245, 3.07, 20.038], [9.57, 9.468, 19.767], [3.216, 6.704, 13.637], [9.435, 9.557, 16.576], [9.174, 7.052, 18.933], [4.455, 6.85, 16.155], [6.603, 0.517, 15.553], [5.582, 1.821, 19.265], [9.406, 5.678, 17.855], [7.939, 4.438, 15.168], [10.026, 6.072, 16.451], [2.687, 9.657, 19.312], [2.868, 6.288, 15.634], [7.112, 2.478, 17.31], [5.474, 5.352, 16.634], [9.777, 9.329, 14.876], [4.632, 7.974, 17.51], [6.132, 7.137, 19.372], [2.527, 5.246, 10.488]]}, "structure_after_r2SCAN": {"cell_angstrom": [10.5, 10.5, 30.0], "elements": "Si O O O O O O Si O Si O O Si O Si Si O O O O O O O Si O Si Si Si O Si O O Si O Si O O O Si Si O O O O O O Si Si O O O O O O Si Si O O O O O Si Si O O O O Si O Si O Si O Hf Hf O Hf Hf Hf O O Hf Hf O O Hf Hf O Hf O O O O O O O Hf O Hf Hf O O O Hf O O O O O O Hf O O Hf O O O Hf O O O Hf O O O Hf O Hf O O O O O O O Hf Hf O Hf Hf O O O O O O O O O O W O V V V O V V O W O O V O O O O O O O O O O", "tags": "00010101010100010110011010101001110000010110100111100011001011001011111012222121222122121121212221111221221122111111122222211221112121211221211111111111111111111111111111111", "positions_angstrom": [[4.192, 7.309, 6.149], [10.113, 2.678, 6.825], [5.676, 0.878, 5.027], [5.368, 4.642, 11.488], [7.445, 2.252, 6.533], [4.834, 1.681, 14.722], [2.158, 2.069, 6.304], [5.641, 8.048, 11.807], [2.629, 6.923, 5.922], [0.292, 1.405, 11.492], [1.363, 6.406, 8.25], [3.86, 3.169, 9.938], [7.486, 5.762, 8.484], [6.693, 7.176, 8.37], [5.198, 10.013, 5.846], [8.571, 0.312, 9.661], [8.448, 8.192, 6.283], [7.495, 5.188, 9.935], [6.774, 6.87, 11.831], [10.499, 6.681, 5.882], [5.989, 3.708, 5.159], [6.601, 3.649, 14.931], [0.898, 7.166, 10.778], [3.377, 1.341, 7.099], [10.126, 8.315, 12.704], [1.363, 6.176, 6.622], [9.978, 9.776, 13.368], [5.959, 2.256, 5.91], [6.028, 9.493, 12.403], [1.162, 3.162, 6.985], [6.44, 9.789, 6.868], [8.164, 4.552, 12.113], [1.198, 5.87, 9.827], [9.98, 0.399, 10.48], [8.837, 1.728, 7.13], [5.156, 6.067, 5.79], [8.263, 9.516, 8.686], [6.666, 4.734, 7.53], [5.213, 7.354, 8.987], [9.76, 4.424, 11.669], [4.788, 8.552, 5.243], [6.724, 1.607, 13.044], [4.764, 5.83, 9.378], [4.737, 2.256, 7.01], [7.388, 0.454, 10.74], [1.644, 3.34, 8.541], [6.424, 5.077, 5.936], [7.129, 0.196, 12.309], [8.463, 10.189, 13.054], [3.442, 5.046, 13.571], [10.06, 2.823, 11.863], [8.926, 6.031, 7.8], [8.643, 1.626, 8.738], [3.774, 10.405, 6.516], [6.446, 2.044, 14.581], [6.887, 5.286, 11.422], [4.245, 7.67, 7.747], [7.83, 5.786, 5.435], [5.181, 8.322, 10.261], [1.404, 4.589, 6.299], [10.441, 5.553, 12.648], [0.542, 7.036, 12.364], [8.938, 6.659, 6.29], [8.978, 0.225, 6.518], [0.466, 0.463, 12.818], [2.813, 1.052, 8.597], [10.424, 4.851, 10.196], [2.504, 2.349, 9.54], [1.711, 1.829, 10.838], [4.132, 4.725, 10.37], [4.349, 7.449, 12.576], [8.029, 9.513, 7.075], [1.35, 1.501, 18.823], [10.279, 2.487, 24.598], [5.031, 10.32, 23.497], [1.532, 8.882, 25.021], [6.78, 2.485, 24.598], [1.701, 4.003, 19.666], [10.279, 7.736, 24.597], [2.568, 1.336, 16.285], [3.281, 9.204, 23.204], [8.529, 10.323, 23.5], [3.28, 7.733, 24.594], [3.589, 2.896, 19.441], [1.527, 6.441, 24.963], [1.53, 5.07, 23.495], [10.265, 6.698, 20.9], [8.525, 6.443, 24.97], [3.279, 1.419, 20.914], [1.8, 10.526, 21.344], [8.531, 3.636, 25.024], [10.221, 3.493, 19.682], [6.78, 3.956, 23.208], [5.065, 10.605, 21.321], [8.531, 8.885, 25.024], [5.029, 8.882, 25.023], [8.528, 5.073, 23.498], [0.907, 9.614, 17.491], [8.467, 9.306, 19.784], [8.23, 3.812, 19.428], [8.37, 10.636, 21.374], [3.28, 3.953, 23.203], [5.028, 3.632, 25.022], [7.27, 1.275, 17.692], [8.525, 1.194, 24.972], [10.268, 1.234, 23.013], [8.58, 5.376, 20.969], [5.158, 0.966, 17.28], [1.532, 3.632, 25.022], [3.276, 1.229, 23.012], [3.216, 6.755, 20.855], [4.992, 7.791, 21.147], [6.708, 10.511, 19.318], [6.769, 1.417, 20.938], [1.457, 3.685, 17.465], [1.384, 7.907, 20.868], [10.274, 1.423, 16.541], [1.53, 10.32, 23.496], [10.279, 9.208, 23.209], [6.775, 1.233, 23.012], [1.527, 1.191, 24.965], [5.03, 5.071, 23.495], [3.277, 6.479, 23.011], [8.31, 2.745, 21.246], [8.635, 7.906, 21.273], [6.78, 7.734, 24.597], [6.774, 6.482, 23.011], [6.801, 6.617, 20.881], [1.56, 2.584, 21.142], [3.285, 8.075, 19.283], [5.03, 1.191, 24.968], [6.205, 8.105, 14.706], [6.781, 9.207, 23.209], [5.037, 2.794, 21.394], [10.268, 6.483, 23.012], [5.026, 9.162, 19.657], [10.096, 1.654, 20.764], [10.28, 3.958, 23.209], [3.28, 2.484, 24.595], [1.69, 9.508, 19.592], [5.03, 6.44, 24.967], [11.183, 5.792, 19.024], [3.526, 5.216, 19.556], [1.516, 5.344, 21.336], [8.673, 1.687, 19.049], [1.798, 7.215, 13.377], [4.2, 9.534, 15.618], [6.414, 5.042, 19.516], [8.614, 9.977, 17.484], [5.022, 5.295, 21.416], [7.42, 4.826, 16.176], [8.604, 5.436, 17.78], [4.166, 11.213, 15.995], [1.297, 2.051, 17.278], [4.955, 3.978, 20.081], [10.284, 10.265, 19.845], [3.375, 6.601, 13.754], [10.105, 10.178, 16.638], [9.706, 7.79, 18.968], [5.182, 7.87, 16.024], [7.28, 1.195, 15.647], [6.304, 2.648, 19.319], [10.067, 6.473, 17.874], [8.588, 5.443, 15.132], [10.693, 6.931, 16.5], [3.444, 10.567, 19.358], [3.668, 6.933, 15.533], [7.671, 3.306, 17.296], [6.133, 6.109, 16.44], [10.191, 9.63, 14.983], [5.542, 8.67, 17.576], [6.85, 7.997, 19.491], [2.582, 5.275, 10.522]]}, "run_times": ["melt and quench of 2 cells with the learned potential PET-MAD, 64 runs (173 atoms): 3,516 to 6,441 s each on 4 vCPUs (AMD EPYC).", "r²SCAN relaxation, 128 runs (173 atoms): 107 to 1,546 s each on 16 vCPUs (AMD EPYC, Intel Xeon).", "HSE06 single point, 4 runs (173 atoms): 647 to 3,188 s each on 16 vCPUs (AMD EPYC, Intel Xeon)."]}